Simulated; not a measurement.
{"formula": "Rb2Se3", "space_group": "Cmc2_1", "property": "Pockels effect", "method": {"name": "r²SCAN perturbation theory for χ⁽²⁾, the Raman tensors and the Born charges, and r²SCAN+rVV10 finite displacements for the vibrations at Γ, in a clamped cell at 0 K and at low optical frequency", "program": "The DFT code, with our own scripts for combining those by Veithen, Gonze and Ghosez's formula", "known_error": "In our tests on three crystals whose gaps in r²SCAN are under 1.5 eV, CdSe's r was 0.9 times the measured one, GaAs's 1.4 times, and CuCl's had the wrong sign."}, "notes": ["r is in Voigt's notation, with x, y and z along a, b and c. Symmetry gives the entries that aren't listed, and all change sign in the inverted crystal.", "Each largest value is over all polarisations of the light and directions of the field. The field's sense, which isn't given, is the one that makes r positive, and its parts' signs follow that.", "A field E changes the refractive index n by −n³rE/2.", "A direction in square brackets is a lattice vector's."], "caution": "The crystal's structure or ground state is in some doubt; see the notes after the results.", "structure": {"cell": {"a": 7.766, "b": 10.853, "c": 7.838}, "sites": [["Rb", "4a", 0, 0.0802, 0], ["Rb", "4a", 0, 0.402, 0.2209], ["Se", "4a", 0, 0.2893, 0.6699], ["Se", "8b", 0.2411, 0.3377, 0.8473]], "relaxed_in": "r²SCAN+rVV10", "starting_structure": "a measured one from the Crystallography Open Database"}, "values": {"largest_r_pm_per_V": 38.7, "largest_n3r_pm_per_V": 535, "largest_n3r_over_the_permittivity_along_the_field_pm_per_V": 64.1, "of_the_largest_r": {"light_polarised": "at θ = 38° from z and φ = 0° from x", "field": "at θ = 42° from z and φ = 0° from x", "electrons_part_pm_per_V": 33.7, "ions_part_pm_per_V": 5.04, "clamped_permittivity_along_the_field": 8.6, "vibrations_that_give_most": [{"frequency_cm-1": 236, "part_pm_per_V": 3.62, "kinetic_energy": "100% on Se"}, {"frequency_cm-1": 246, "part_pm_per_V": 2.26, "kinetic_energy": "100% on Se"}]}, "of_the_largest_n3r": {"light_polarised": "at θ = 50° from z and φ = 0° from x", "field": "along [101]", "refractive_index": 2.431, "r_pm_per_V": 37.3, "electrons_part_pm_per_V": 32.2, "ions_part_pm_per_V": 5.08, "vibrations_that_give_most": [{"frequency_cm-1": 236, "part_pm_per_V": 3.88, "kinetic_energy": "100% on Se"}, {"frequency_cm-1": 246, "part_pm_per_V": 2.1, "kinetic_energy": "100% on Se"}]}, "of_the_largest_n3r_over_the_permittivity": {"light_polarised": "at θ = 49° from z and φ = 0° from x", "field": "at θ = 29° from z and φ = 0° from x", "refractive_index": 2.428, "r_pm_per_V": 36.0, "electrons_part_pm_per_V": 31.0, "ions_part_pm_per_V": 4.95, "clamped_permittivity_along_the_field": 8.03, "vibrations_that_give_most": [{"frequency_cm-1": 236, "part_pm_per_V": 2.67, "kinetic_energy": "100% on Se"}, {"frequency_cm-1": 246, "part_pm_per_V": 2.59, "kinetic_energy": "100% on Se"}]}, "r_pm_per_V": {"r33": 33.3, "r51": 26.6, "r13": 21.6, "r42": 2.46, "r23": 2.33}, "electrons_parts_pm_per_V": {"r33": 29.6, "r51": 23.1, "r13": 17.9, "r42": 1.39, "r23": 2.04}, "ions_parts_pm_per_V": {"r33": 3.73, "r51": 3.49, "r13": 3.76, "r42": 1.07, "r23": 0.29}, "refractive_indices_for_light_polarised": {"along a": 2.575, "along b": 1.867, "along c": 2.265}}, "ground_state": {"method": "r²SCAN+rVV10", "program": "dft", "energy_above_hull_meV_per_atom": 0, "magnetic_order": "none"}, "notes_on_the_results": {"notes": ["The electrons' response keeps r²SCAN's own gap, which is about 1.0 eV on its k-mesh, though a mesh can miss the band edges. The cell is clamped, as above its acoustic resonances, so the part that a piezoelectric strain adds is left out.", "The remaining notes are on the crystal's structure and ground state.", "At its size, the gap in r²SCAN+rVV10 is typically 20 to 40% too narrow, by our tests, and can be under half the real one."]}, "run_times": {"this_property": ["r²SCAN DFPT Raman tensors and χ⁽²⁾ with their ground state (10 atoms, 48 k-points, 294-point k-mesh for the density and further k-points of its own for the field's response): 7.8 min on 16 vCPUs (AMD EPYC).", "r²SCAN+rVV10 finite-difference Γ-point phonons with their ground state (10 atoms, 72 k-points): 89 s on 16 vCPUs (AMD EPYC).", "r²SCAN DFPT permittivity and Born charges with their ground state (10 atoms, 72 k-points, further k-points of its own for the field's response): 48 s on 16 vCPUs (AMD EPYC).", "Together these used 2.7 vCPU-hours."]}}